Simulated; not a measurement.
{"subject": "Diffusion of Ag along the Σ9 (114)[1-10] symmetric tilt boundary of Cu (fcc)", "series": ["Solutes and the host's own atoms diffusing along the Σ9 (114)[1-10] symmetric tilt boundary of Cu (fcc), in which the moving element changes", "Diffusion of Ag along grain boundaries of Cu (fcc), in which the boundary changes", "Diffusion of Ag along the Σ9 (114)[1-10] symmetric tilt boundary of metals, in which the host changes"], "method": "Plane-wave PAW r²SCAN, at a cutoff of 450 eV, with no spin–orbit coupling, zero-point energy, tunnelling or entropy. The periodic cell has 216 sites and one defect, 10.1 Å from its images. Its size is fixed, as are the atoms at its second boundary, 11.5 Å away. The perfect crystal's cell has 108 sites, and meshes that are about as dense. A learned potential proposed the defect's forms and the hops between them, some of several atoms at once, within about 4.5 Å of the boundary. An optimiser of ours then relaxed on r²SCAN's forces the forms that might be lowest, and the forms and saddles of the lowest routes, aiming at 0.03 eV/Å, on 4 k-points and with a Gaussian smearing of 0.25 eV. Those runs had no spin. It passed by those of the host's hops that the potential, corrected by the case's DFT results, put about 0.3 eV or more under their route's top. Hops in which atoms pass from site to site in a ring round the cell were left out. Each relaxed hop was traced from end to end, in steps that move no atom by more than about 1 Å, so a short one may have no points but its ends and its top. No frequencies were calculated. Each energy is a single point on 24 k-points, with a search for lower electronic states, extrapolated from a smearing of 0.15 eV. There the program solves a few k-points and interpolates to the rest, and the search's trials take a coarser mesh. The other methods are such single points on r²SCAN's deciding structures, on 24 k-points, scaled to their own volume of Cu: PBEsol (360 eV, lengths × 0.9964) and RPBE (360 eV, lengths × 1.0269). Lengths, charges and moments are r²SCAN's. A route is a chain of hops that carries Ag on without end, at least partly along the named direction, and its migration barrier is its highest point over that defect's lowest form. A guest and its vacancy or extra atom travel together, within about half the cell's width, so routes on which they part are left out. Each activation energy counts from the lowest state in its own cell, so where the boundary binds the mover it can have a higher one than the crystal and still carry more. An activation energy adds the cost of forming that defect from the lowest state of Ag in the same cell, with the host's atoms taken from or given to the perfect crystal.", "known_errors": "In random cases without a gap, a second search, twice as hard and on another potential, changed the easiest direction's value by 0.03 eV on average (2% of the mean value), and by over 0.1 eV in 4 of 32, and the other direction's by 0.02 eV on average (1% of the mean value), and by over 0.1 eV in 3 of 32. In tests, mostly of metals' grain boundaries, a new search in a cell of about twice the area changed the easiest direction's value by 0.15 eV on average (8% of the mean value), and by over 0.1 eV in 7 of 12, and the other direction's by 0.13 eV on average (6% of the mean value), and by over 0.1 eV in 3 of 11. One ordered boundary or interface at 0 K isn't a real one, which is more disordered and has many routes.", "lab_check": "This sort missed its lab check, of activation energies in metals. Differences between guests in one metal were off by 0.41 eV, or 148% of their measured size. Differences between metals' self-diffusion were off by 0.50 eV, or 54% of their measured size. Most guests' measurements are of the triple product, which includes segregation, and were compared with the route's top over the guest in the perfect crystal. The median of three of our higher-energy boundaries stood for a polycrystal. Each was taken in its easiest direction, though a real polycrystal needs the harder ones too.", "clean_boundary": {"method": "r²SCAN", "crystal": "fcc", "sigma": 9, "disorientation_deg": 38.94, "energy_J_m2": 0.664, "excess_volume_A": 0.12, "work_of_separation_J_m2": 3.12, "roomiest_hole_radius_A": 1.9, "roomiest_hole_radius_in_the_bulk_A": 1.79, "repeat_in_coincidence_cells": 1, "found_by": "A search of 12,279 trials on interatomic potentials, ranked by the learned PET-MAD, varied the grains' slide, the boundary's number of atoms and its repeat, at the crystal's composition. r²SCAN relaxed the lowest candidates, and this is the lowest of those that ended soundly, or the simplest that ties with it."}, "doubts": ["Some of these results are doubtful; see the notes after them."], "in_the_perfect_crystal": [{"defect": "Ag on a site", "searched": {"PET-MAD": {"starts": 5, "forms": 1}, "r²SCAN": {"forms": 1}}, "forms": [{"form": "A", "Ag": {"neighbours_A": {"Cu": [2.59, 2.59, 2.59, 2.59, 2.59, 2.59, 2.59, 2.59, 2.59, 2.59, 2.59, 2.59]}, "next_atom_beyond_those_A": 3.57, "Voronoi_volume_A3": 12.3, "from_the_nearest_Cu_site_A": 0.0, "Bader_charge_e": -0.17}, "over_the_lowest_form_eV": {"r²SCAN": 0.0}}], "lowest_form_over_the_lowest_state_of_Ag_here_eV": {"r²SCAN": 0.0, "PBEsol": 0.0, "RPBE": 0.0}}, {"defect": "Ag in place of Cu, with one Cu vacancy", "searched": {"PET-MAD": {"starts": 20, "forms": 6, "paths": 13}, "r²SCAN": {"forms": 2, "paths": 2, "further_tops_looked_at": 1}}, "forms": [{"form": "A", "Ag": {"neighbours_A": {"Cu": [2.55, 2.55, 2.55, 2.55, 2.59, 2.59, 2.63, 2.64, 2.64, 2.64, 2.69]}, "next_atom_beyond_those_A": 3.43, "Voronoi_volume_A3": 13.5, "from_the_nearest_Cu_site_A": 0.14, "Bader_charge_e": -0.15}, "emptiest_Cu_site_before_it_was_emptied": {"neighbours_A": {"Cu": [2.53, 2.53, 2.53, 2.53, 2.53, 2.53, 2.53, 2.53, 2.53, 2.53, 2.53, 2.53]}, "next_atom_beyond_those_A": 3.58, "Voronoi_volume_A3": 11.4}, "nearest_atom_to_that_site_now_A": 2.38, "Ag_to_that_A": 2.38, "over_the_lowest_form_eV": {"r²SCAN": 0.0}}, {"form": "B", "Ag": {"neighbours_A": {"Cu": [2.58, 2.59, 2.59, 2.59, 2.59, 2.59, 2.6, 2.6, 2.6, 2.6, 2.6, 2.6]}, "next_atom_beyond_those_A": 3.56, "Voronoi_volume_A3": 12.3, "from_the_nearest_Cu_site_A": 0.02, "Bader_charge_e": -0.17}, "emptiest_Cu_site_before_it_was_emptied": {"neighbours_A": {"Cu": [2.53, 2.53, 2.53, 2.53, 2.53, 2.53, 2.53, 2.53, 2.53, 2.53, 2.53, 2.53]}, "next_atom_beyond_those_A": 3.58, "Voronoi_volume_A3": 11.4}, "nearest_atom_to_that_site_now_A": 2.45, "Ag_to_that_A": 4.36, "over_the_lowest_form_eV": {"r²SCAN": 0.15}}], "lowest_form_over_the_lowest_state_of_Ag_here_eV": {"r²SCAN": 1.0, "PBEsol": 1.11, "RPBE": 0.87}, "main_hops": [{"hop": 1, "between_forms": ["A", "A"], "atoms_that_move_A": [["Ag", 2.24]], "Ag_at_the_top": {"neighbours_A": {"Cu": [2.44, 2.44, 2.44, 2.44, 2.77, 2.77, 2.77, 2.77]}, "next_atom_beyond_those_A": 3.3, "Voronoi_volume_A3": 15.3, "Bader_charge_e": -0.05}, "top_over_its_two_ends_eV": {"r²SCAN": [0.63, 0.63]}, "top_over_the_lowest_form_eV": {"r²SCAN": 0.63}}, {"hop": 2, "between_forms": ["A", "B"], "atoms_that_move_A": [["Cu", 2.43]], "Cu_at_the_top": {"neighbours_A": {"Cu": [2.34, 2.34, 2.34, 2.34]}, "next_atom_beyond_those_A": 2.72, "Voronoi_volume_A3": 14.4, "Bader_charge_e": 0.08}, "top_over_its_two_ends_eV": {"r²SCAN": [0.8, 0.65]}, "top_over_the_lowest_form_eV": {"r²SCAN": 0.8}}], "lowest_route_in_any_direction": {"hops_in_a_repeat": 7, "repeat_A": 2.53, "highest_hop": 2, "migration_barrier_eV": {"r²SCAN": 0.8, "PBEsol": 0.81, "RPBE": 0.69}}}, {"defect": "Ag as an interstitial, or on a site beside an interstitial Cu atom", "not_calculated": "The learned potential put this defect's forms, and any routes that it found, over 1 eV above another's."}], "at_the_boundary": [{"defect": "Ag on a site", "searched": {"PET-MAD": {"starts": 27, "forms": 11}, "r²SCAN": {"forms": 1}}, "forms": [{"form": "A", "Ag": {"height_A": 1.99, "neighbours_A": {"Cu": [2.6, 2.61, 2.67, 2.68, 2.71, 2.71, 2.72, 2.72, 2.73, 2.73, 2.73, 2.74, 2.74]}, "next_atom_beyond_those_A": 3.63, "Voronoi_volume_A3": 13.6, "from_the_nearest_Cu_site_A": 0.02, "Bader_charge_e": -0.11}, "over_the_lowest_form_eV": {"r²SCAN": 0.0}}], "lowest_form_over_the_lowest_state_of_Ag_here_eV": {"r²SCAN": 0.0, "PBEsol": 0.0, "RPBE": 0.0}}, {"defect": "Ag in place of Cu, with one Cu vacancy", "searched": {"PET-MAD": {"starts": 275, "forms": 254, "paths": 621}, "r²SCAN": {"forms": 27, "paths": 17, "further_tops_looked_at": 17}}, "forms": [{"form": "A", "Ag": {"height_A": 1.98, "neighbours_A": {"Cu": [2.61, 2.61, 2.67, 2.71, 2.72, 2.72, 2.72, 2.72, 2.73, 2.73, 2.73, 2.73, 2.73]}, "next_atom_beyond_those_A": 3.63, "Voronoi_volume_A3": 13.6, "from_the_nearest_Cu_site_A": 0.04, "Bader_charge_e": -0.1}, "emptiest_Cu_site_before_it_was_emptied": {"height_A": 0.6, "neighbours_A": {"Cu": [2.43, 2.43, 2.44, 2.46, 2.47, 2.47, 2.53, 2.53, 2.53, 2.53, 2.74]}, "next_atom_beyond_those_A": 3.39, "Voronoi_volume_A3": 11.6}, "nearest_atom_to_that_site_now_A": 2.32, "Ag_to_that_A": 4.96, "over_the_lowest_form_eV": {"r²SCAN": 0.0}}, {"form": "B", "Ag": {"height_A": 1.97, "neighbours_A": {"Cu": [2.59, 2.6, 2.66, 2.67, 2.67, 2.68, 2.68, 2.68, 2.74, 2.74, 2.74, 2.74]}, "next_atom_beyond_those_A": 3.62, "Voronoi_volume_A3": 13.9, "from_the_nearest_Cu_site_A": 0.05, "Bader_charge_e": -0.13}, "emptiest_Cu_site_before_it_was_emptied": {"height_A": 0.6, "neighbours_A": {"Cu": [2.43, 2.43, 2.44, 2.46, 2.47, 2.47, 2.53, 2.53, 2.53, 2.53, 2.74]}, "next_atom_beyond_those_A": 3.39, "Voronoi_volume_A3": 11.6}, "nearest_atom_to_that_site_now_A": 2.38, "Ag_to_that_A": 2.69, "over_the_lowest_form_eV": {"r²SCAN": 0.02}}, {"form": "C", "Ag": {"height_A": 2.0, "neighbours_A": {"Cu": [2.61, 2.61, 2.68, 2.7, 2.71, 2.71, 2.71, 2.72, 2.72, 2.72, 2.73, 2.73, 2.74]}, "next_atom_beyond_those_A": 3.63, "Voronoi_volume_A3": 13.5, "from_the_nearest_Cu_site_A": 0.02, "Bader_charge_e": -0.11}, "emptiest_Cu_site_before_it_was_emptied": {"height_A": 2.15, "neighbours_A": {"Cu": [2.44, 2.44, 2.45, 2.49, 2.49, 2.51, 2.51, 2.53, 2.53, 2.53, 2.53]}, "next_atom_beyond_those_A": 3.38, "Voronoi_volume_A3": 11.5}, "nearest_atom_to_that_site_now_A": 2.3, "Ag_to_that_A": 5.69, "over_the_lowest_form_eV": {"r²SCAN": 0.05}}, {"form": "D", "Ag": {"height_A": 2.0, "neighbours_A": {"Cu": [2.6, 2.61, 2.66, 2.7, 2.7, 2.71, 2.71, 2.72, 2.72, 2.72, 2.73, 2.73, 2.75]}, "next_atom_beyond_those_A": 3.59, "Voronoi_volume_A3": 13.5, "from_the_nearest_Cu_site_A": 0.03, "Bader_charge_e": -0.11}, "emptiest_Cu_site_before_it_was_emptied": {"height_A": 1.02, "neighbours_A": {"Cu": [2.43, 2.43, 2.44, 2.5, 2.5, 2.53, 2.53, 2.62, 2.62, 2.65, 2.65, 2.68]}, "next_atom_beyond_those_A": 3.46, "Voronoi_volume_A3": 11.6}, "nearest_atom_to_that_site_now_A": 2.32, "Ag_to_that_A": 4.42, "over_the_lowest_form_eV": {"r²SCAN": 0.16}}, {"form": "E", "Ag": {"height_A": 1.99, "neighbours_A": {"Cu": [2.67, 2.68, 2.68, 2.68, 2.69, 2.69, 2.73, 2.76, 2.78, 2.79, 2.81, 2.81]}, "next_atom_beyond_those_A": 3.47, "Voronoi_volume_A3": 15.6, "from_the_nearest_Cu_site_A": 0.21, "Bader_charge_e": -0.06}, "emptiest_Cu_site_before_it_was_emptied": {"height_A": 2.01, "neighbours_A": {"Cu": [2.53, 2.53, 2.62, 2.64, 2.65, 2.65, 2.65, 2.65, 2.66, 2.66, 2.68, 2.68, 2.74]}, "next_atom_beyond_those_A": 3.64, "Voronoi_volume_A3": 12.6}, "nearest_atom_to_that_site_now_A": 2.32, "Ag_to_that_A": 2.32, "over_the_lowest_form_eV": {"r²SCAN": 0.21}}, {"form": "F", "Ag": {"height_A": 1.07, "neighbours_A": {"Cu": [2.53, 2.53, 2.6, 2.6, 2.6, 2.6, 2.62, 2.62, 2.72, 2.88, 2.88, 3.22, 3.23]}, "next_atom_beyond_those_A": 3.69, "Voronoi_volume_A3": 14.2, "from_the_nearest_Cu_site_A": 0.32, "Bader_charge_e": -0.11}, "emptiest_Cu_site_before_it_was_emptied": {"height_A": 2.15, "neighbours_A": {"Cu": [2.44, 2.44, 2.45, 2.49, 2.49, 2.51, 2.51, 2.53, 2.53, 2.53, 2.53]}, "next_atom_beyond_those_A": 3.38, "Voronoi_volume_A3": 11.5}, "nearest_atom_to_that_site_now_A": 2.14, "Ag_to_that_A": 2.14, "over_the_lowest_form_eV": {"r²SCAN": 0.23}}, {"form": "G", "Ag": {"height_A": 1.98, "neighbours_A": {"Cu": [2.52, 2.53, 2.55, 2.55, 2.58, 2.59, 2.6, 2.67, 2.67, 2.69]}, "next_atom_beyond_those_A": 3.28, "Voronoi_volume_A3": 14.3, "from_the_nearest_Cu_site_A": 0.27, "Bader_charge_e": -0.11}, "emptiest_Cu_site_before_it_was_emptied": {"height_A": 1.02, "neighbours_A": {"Cu": [2.43, 2.43, 2.44, 2.5, 2.5, 2.53, 2.53, 2.62, 2.62, 2.65, 2.65, 2.68]}, "next_atom_beyond_those_A": 3.46, "Voronoi_volume_A3": 11.6}, "nearest_atom_to_that_site_now_A": 2.18, "Ag_to_that_A": 2.18, "over_the_lowest_form_eV": {"r²SCAN": 0.42}}, {"form": "H", "Ag": {"height_A": 2.09, "neighbours_A": {"Cu": [2.53, 2.56, 2.56, 2.57, 2.57, 2.58, 2.58, 2.58, 2.59, 2.59, 2.6]}, "next_atom_beyond_those_A": 3.38, "Voronoi_volume_A3": 12.6, "from_the_nearest_Cu_site_A": 0.07, "Bader_charge_e": -0.15}, "emptiest_Cu_site_before_it_was_emptied": {"height_A": 0.6, "neighbours_A": {"Cu": [2.43, 2.43, 2.44, 2.46, 2.47, 2.47, 2.53, 2.53, 2.53, 2.53, 2.74]}, "next_atom_beyond_those_A": 3.39, "Voronoi_volume_A3": 11.6}, "nearest_atom_to_that_site_now_A": 2.22, "Ag_to_that_A": 4.53, "over_the_lowest_form_eV": {"r²SCAN": 0.51}}, {"form": "I", "Ag": {"height_A": 2.09, "neighbours_A": {"Cu": [2.5, 2.53, 2.54, 2.58, 2.58, 2.59, 2.59, 2.59, 2.6, 2.61, 2.61]}, "next_atom_beyond_those_A": 3.41, "Voronoi_volume_A3": 12.6, "from_the_nearest_Cu_site_A": 0.06, "Bader_charge_e": -0.15}, "emptiest_Cu_site_before_it_was_emptied": {"height_A": 1.58, "neighbours_A": {"Cu": [2.43, 2.43, 2.48, 2.48, 2.51, 2.51, 2.53, 2.53, 2.53, 2.53, 2.64, 2.68]}, "next_atom_beyond_those_A": 3.57, "Voronoi_volume_A3": 11.3}, "nearest_atom_to_that_site_now_A": 2.27, "Ag_to_that_A": 3.97, "over_the_lowest_form_eV": {"r²SCAN": 0.71}}], "lowest_form_over_the_lowest_state_of_Ag_here_eV": {"r²SCAN": 0.86, "PBEsol": 0.96, "RPBE": 0.74}, "main_hops": [{"hop": 1, "between_forms": ["E", "E"], "atoms_that_move_A": [["Ag", 2.11]], "Ag_at_the_top": {"height_A": 1.9, "neighbours_A": {"Cu": [2.55, 2.57, 2.6, 2.6, 2.85, 2.86, 2.86, 2.86, 2.87, 2.87]}, "next_atom_beyond_those_A": 3.42, "Voronoi_volume_A3": 17.0, "Bader_charge_e": 0.01}, "top_over_its_two_ends_eV": {"r²SCAN": [0.24, 0.24]}, "top_over_the_lowest_form_eV": {"r²SCAN": 0.45}}, {"hop": 2, "between_forms": ["one that isn't listed", "one that isn't listed"], "atoms_that_move_A": [["Cu", 2.53]], "Cu_at_the_top": {"height_A": 0.82, "neighbours_A": {"Cu": [2.32, 2.33, 2.42, 2.5, 2.5, 2.69, 2.69], "Ag": [2.63]}, "next_atom_beyond_those_A": 3.19, "Voronoi_volume_A3": 14.4, "Bader_charge_e": 0.08}, "top_over_the_lowest_form_eV": {"r²SCAN": 0.58}}, {"hop": 3, "between_forms": ["F", "G"], "atoms_that_move_A": [["Ag", 1.87]], "Ag_at_the_top": {"height_A": 1.5, "neighbours_A": {"Cu": [2.49, 2.49, 2.49, 2.49, 2.69, 2.7, 2.84, 2.86, 2.86]}, "next_atom_beyond_those_A": 3.12, "Voronoi_volume_A3": 15.3, "Bader_charge_e": -0.06}, "top_over_its_two_ends_eV": {"r²SCAN": [0.39, 0.19]}, "top_over_the_lowest_form_eV": {"r²SCAN": 0.62}}, {"hop": 4, "between_forms": ["D", "one that isn't listed"], "atoms_that_move_A": [["Cu", 2.47]], "Cu_at_the_top": {"height_A": 0.87, "neighbours_A": {"Cu": [2.28, 2.36, 2.36, 2.51, 2.52, 2.61, 2.72, 2.73]}, "next_atom_beyond_those_A": 3.18, "Voronoi_volume_A3": 14.4, "Bader_charge_e": 0.07}, "top_over_the_lowest_form_eV": {"r²SCAN": 0.65}}, {"hop": 5, "between_forms": ["D", "E"], "atoms_that_move_A": [["Cu", 2.64]], "Cu_at_the_top": {"height_A": 1.52, "neighbours_A": {"Cu": [2.33, 2.37, 2.39, 2.48, 2.58, 2.6, 2.69, 2.83]}, "next_atom_beyond_those_A": 3.13, "Voronoi_volume_A3": 14.8, "Bader_charge_e": 0.06}, "top_over_its_two_ends_eV": {"r²SCAN": [0.45]}, "top_over_the_lowest_form_eV": {"r²SCAN": 0.66}}, {"hop": 6, "between_forms": ["one that isn't listed", "one that isn't listed"], "atoms_that_move_A": [["Cu", 2.29]], "Cu_at_the_top": {"height_A": 1.4, "neighbours_A": {"Cu": [2.27, 2.34, 2.44, 2.6, 2.64, 2.87], "Ag": [2.79]}, "next_atom_beyond_those_A": 2.97, "Voronoi_volume_A3": 14.8, "Bader_charge_e": 0.12}, "top_over_the_lowest_form_eV": {"r²SCAN": 1.02}}, {"hop": 7, "between_forms": ["one that isn't listed", "one that isn't listed"], "atoms_that_move_A": [["Cu", 2.21]], "Cu_at_the_top": {"height_A": 0.23, "neighbours_A": {"Cu": [2.32, 2.33, 2.45, 2.48, 2.58, 2.77]}, "next_atom_beyond_those_A": 2.92, "Voronoi_volume_A3": 14.7, "Bader_charge_e": 0.09}, "top_over_the_lowest_form_eV": {"r²SCAN": 1.03}}, {"hop": 8, "between_forms": ["one that isn't listed", "I"], "atoms_that_move_A": [["Cu", 2.18]], "Cu_at_the_top": {"height_A": 0.76, "neighbours_A": {"Cu": [2.29, 2.33, 2.54, 2.57, 2.61, 2.79, 2.84], "Ag": [2.83]}, "next_atom_beyond_those_A": 2.91, "Voronoi_volume_A3": 14.7, "Bader_charge_e": 0.1}, "top_over_the_lowest_form_eV": {"r²SCAN": 1.08}}, {"hop": 9, "between_forms": ["I", "H"], "atoms_that_move_A": [["Cu", 2.45]], "Cu_at_the_top": {"height_A": 1.04, "neighbours_A": {"Cu": [2.33, 2.33, 2.37, 2.38, 2.54, 2.61, 2.62]}, "next_atom_beyond_those_A": 2.92, "Voronoi_volume_A3": 13.7, "Bader_charge_e": 0.04}, "top_over_its_two_ends_eV": {"r²SCAN": [0.4, 0.59]}, "top_over_the_lowest_form_eV": {"r²SCAN": 1.11}}], "lowest_route_along_[1-10]": {"hops_in_a_repeat": 6, "repeat_A": {"[1-10]": 2.53, "[22-1]": 0.0}, "highest_hop": 5, "migration_barrier_eV": {"r²SCAN": 0.66, "PBEsol": 0.72, "RPBE": 0.57}}, "lowest_route_along_[22-1]": {"hops_in_a_repeat": 32, "repeat_A": {"[1-10]": 2.53, "[22-1]": 10.73}, "highest_hop": 9, "migration_barrier_eV": {"r²SCAN": 1.11, "PBEsol": 1.1, "RPBE": 0.94}}}, {"defect": "Ag as an interstitial, or on a site beside an interstitial Cu atom", "searched": {"PET-MAD": {"starts": 168, "forms": 45, "paths": 363}, "r²SCAN": {"forms": 10, "paths": 10, "further_tops_looked_at": 11}}, "forms": [{"form": "A", "Ag": {"height_A": 1.96, "neighbours_A": {"Cu": [2.54, 2.56, 2.63, 2.67, 2.69, 2.73, 2.73, 2.75, 2.77, 2.77, 2.79, 2.86, 2.86]}, "next_atom_beyond_those_A": 3.57, "Voronoi_volume_A3": 13.8, "from_the_nearest_Cu_site_A": 0.07, "Bader_charge_e": -0.09}, "Cu_atom_farthest_off_a_site": {"height_A": 0.48, "neighbours_A": {"Cu": [2.18, 2.27, 2.28, 2.4, 2.41, 2.46, 2.52, 2.53, 2.64, 2.64]}, "next_atom_beyond_those_A": 2.89, "Voronoi_volume_A3": 10.6, "from_the_nearest_Cu_site_A": 1.14}, "Ag_to_that_A": 5.07, "host_atoms_well_off_their_sites": 2, "over_the_lowest_form_eV": {"r²SCAN": 0.0}}, {"form": "B", "Ag": {"height_A": 2.03, "neighbours_A": {"Cu": [2.54, 2.54, 2.65, 2.68, 2.7, 2.7, 2.71, 2.71, 2.73, 2.74, 2.78, 2.8, 2.8]}, "next_atom_beyond_those_A": 3.58, "Voronoi_volume_A3": 13.5, "from_the_nearest_Cu_site_A": 0.02, "Bader_charge_e": -0.11}, "Cu_atom_farthest_off_a_site": {"height_A": 0.46, "neighbours_A": {"Cu": [2.18, 2.26, 2.27, 2.39, 2.39, 2.49, 2.5, 2.5, 2.7, 2.71, 2.86]}, "next_atom_beyond_those_A": 3.31, "Voronoi_volume_A3": 10.7, "from_the_nearest_Cu_site_A": 1.12}, "Ag_to_that_A": 6.14, "host_atoms_well_off_their_sites": 2, "over_the_lowest_form_eV": {"r²SCAN": 0.07}}, {"form": "C", "Ag": {"height_A": 0.96, "neighbours_A": {"Cu": [2.55, 2.59, 2.6, 2.61, 2.62, 2.63, 2.64, 2.64, 2.66, 2.77, 2.77, 2.84, 2.84]}, "next_atom_beyond_those_A": 3.53, "Voronoi_volume_A3": 13.1, "from_the_nearest_Cu_site_A": 0.08, "Bader_charge_e": -0.13}, "Cu_atom_farthest_off_a_site": {"height_A": 0.47, "neighbours_A": {"Cu": [2.19, 2.29, 2.29, 2.4, 2.4, 2.48, 2.54, 2.54, 2.61, 2.61]}, "next_atom_beyond_those_A": 2.94, "Voronoi_volume_A3": 10.8, "from_the_nearest_Cu_site_A": 1.11}, "Ag_to_that_A": 4.59, "host_atoms_well_off_their_sites": 2, "over_the_lowest_form_eV": {"r²SCAN": 0.24}}, {"form": "D", "Ag": {"height_A": 2.19, "neighbours_A": {"Cu": [2.41, 2.52, 2.56, 2.56, 2.65, 2.67, 2.71, 2.75, 2.81, 2.82, 2.91, 2.92, 2.94]}, "next_atom_beyond_those_A": 3.29, "Voronoi_volume_A3": 13.4, "from_the_nearest_Cu_site_A": 0.35, "Bader_charge_e": -0.11}, "Cu_atom_farthest_off_a_site": {"height_A": 0.46, "neighbours_A": {"Cu": [2.18, 2.25, 2.29, 2.39, 2.44, 2.45, 2.47, 2.56, 2.58, 2.76]}, "next_atom_beyond_those_A": 2.89, "Voronoi_volume_A3": 10.6, "from_the_nearest_Cu_site_A": 1.16}, "Ag_to_that_A": 3.87, "host_atoms_well_off_their_sites": 2, "over_the_lowest_form_eV": {"r²SCAN": 0.31}}, {"form": "E", "Ag": {"height_A": 0.49, "neighbours_A": {"Cu": [2.33, 2.42, 2.43, 2.46, 2.47, 2.6, 2.6, 2.61, 2.68, 2.69, 2.9]}, "next_atom_beyond_those_A": 3.13, "Voronoi_volume_A3": 12.0, "from_the_nearest_Cu_site_A": 1.06, "Bader_charge_e": -0.2}, "Cu_atom_farthest_off_a_site": {"height_A": 1.01, "neighbours_A": {"Cu": [2.21, 2.21, 2.38, 2.39, 2.5, 2.56, 2.57], "Ag": [2.33]}, "next_atom_beyond_those_A": 2.88, "Voronoi_volume_A3": 11.0, "from_the_nearest_Cu_site_A": 1.3}, "Ag_to_that_A": 2.33, "host_atoms_well_off_their_sites": 3, "over_the_lowest_form_eV": {"r²SCAN": 0.97}}], "lowest_form_over_the_lowest_state_of_Ag_here_eV": {"r²SCAN": 1.75, "PBEsol": 1.83, "RPBE": 1.54}, "main_hops": [{"hop": 1, "between_forms": ["A", "one that isn't listed"], "atoms_that_move_A": [["Cu", 1.67], ["Cu", 1.12]], "Cu_at_the_top": {"height_A": 0.97, "neighbours_A": {"Cu": [2.14, 2.18]}, "next_atom_beyond_those_A": 2.4, "Voronoi_volume_A3": 11.2, "Bader_charge_e": -0.05}, "top_over_the_lowest_form_eV": {"r²SCAN": 0.39}}, {"hop": 2, "between_forms": ["A", "D"], "atoms_that_move_A": [["Cu", 2.31], ["Ag", 2.28], ["Cu", 2.02], ["Cu", 1.76], ["Cu", 1.01], ["Cu", 0.95]], "Ag_at_the_top": {"height_A": 2.0, "neighbours_A": {"Cu": [2.44, 2.49, 2.57, 2.58, 2.63, 2.71, 2.77, 2.81, 2.87, 2.92, 2.98, 3.0]}, "next_atom_beyond_those_A": 3.13, "Voronoi_volume_A3": 14.1, "Bader_charge_e": -0.07}, "top_over_its_two_ends_eV": {"r²SCAN": [0.17]}}, {"hop": 3, "between_forms": ["E", "one that isn't listed"], "atoms_that_move_A": [["Cu", 2.53], ["Cu", 0.99], ["Ag", 0.95]], "Ag_at_the_top": {"height_A": 0.1, "neighbours_A": {"Cu": [2.51, 2.52, 2.54, 2.55, 2.57, 2.58, 2.58, 2.59, 2.61, 2.62, 2.92, 2.94, 2.98]}, "next_atom_beyond_those_A": 3.52, "Voronoi_volume_A3": 12.5, "Bader_charge_e": -0.18}, "top_over_the_lowest_form_eV": {"r²SCAN": 1.1}}, {"hop": 4, "between_forms": ["one that isn't listed", "D"], "atoms_that_move_A": [["Cu", 2.21], ["Ag", 2.07], ["Cu", 1.8], ["Cu", 1.31], ["Cu", 1.01], ["Cu", 0.8]], "Ag_at_the_top": {"height_A": 1.57, "neighbours_A": {"Cu": [2.31, 2.39, 2.4, 2.52, 2.6, 2.63, 2.67, 2.7, 2.75, 2.77]}, "next_atom_beyond_those_A": 3.26, "Voronoi_volume_A3": 12.8, "Bader_charge_e": -0.18}, "top_over_the_lowest_form_eV": {"r²SCAN": 1.16}}, {"hop": 5, "between_forms": ["C", "E"], "atoms_that_move_A": [["Cu", 1.96], ["Ag", 1.72], ["Cu", 1.28], ["Cu", 1.08], ["Cu", 0.85]], "Ag_at_the_top": {"height_A": 0.68, "neighbours_A": {"Cu": [2.36, 2.42, 2.47, 2.49, 2.53, 2.59, 2.59, 2.64, 2.77, 2.81, 2.92, 2.94, 3.09]}, "next_atom_beyond_those_A": 3.5, "Voronoi_volume_A3": 12.3, "Bader_charge_e": -0.17}, "top_over_its_two_ends_eV": {"r²SCAN": [0.95, 0.22]}, "top_over_the_lowest_form_eV": {"r²SCAN": 1.19}}], "lowest_route_along_[1-10]": {"highest_hop": 2}, "lowest_route_along_[22-1]": {"hops_in_a_repeat": 16, "repeat_A": {"[1-10]": 2.53, "[22-1]": 10.73}, "highest_hop": 5, "migration_barrier_eV": {"r²SCAN": 1.19, "PBEsol": 1.19, "RPBE": 1.03}}}], "result": {"in the perfect crystal": {"carried_in_r²SCAN_by": "Ag in place of Cu, with one Cu vacancy", "activation_energy_eV": {"r²SCAN": 1.8, "PBEsol": 1.92, "RPBE": 1.56}}, "along [1-10]": {"carried_in_r²SCAN_by": "Ag in place of Cu, with one Cu vacancy", "activation_energy_eV": {"r²SCAN": 1.52, "PBEsol": 1.68, "RPBE": 1.31}}, "along [22-1]": {"carried_in_r²SCAN_by": "Ag in place of Cu, with one Cu vacancy", "activation_energy_eV": {"r²SCAN": 1.97, "PBEsol": 2.06, "RPBE": 1.68}}, "segregation_energy_eV_negative_if_bound": {"r²SCAN": -0.5, "PBEsol": -0.48, "RPBE": -0.41}, "easiest_top_over_the_lowest_state_in_the_perfect_crystal_eV": {"r²SCAN": 1.03, "PBEsol": 1.2, "RPBE": 0.9}, "easiest_direction_less_the_perfect_crystal_eV": {"r²SCAN": -0.28, "PBEsol": -0.24, "RPBE": -0.25}, "agreement": "The methods agree on the sign. In r²SCAN, PBEsol and RPBE the activation energy is lower along the boundary. They span 0.04 eV, or 14% of the largest.", "with_the_segregation_energy_counted": {"about": "That difference plus the segregation energy is the change in the activation energy of the flux of Ag, while it's dilute and in equilibrium with the perfect crystal. A strongly bound one soon fills its sites, and then gains less.", "easiest_direction_less_the_perfect_crystal_eV": {"r²SCAN": -0.77, "PBEsol": -0.72, "RPBE": -0.66}, "agreement": "The methods agree on the sign. In r²SCAN, PBEsol and RPBE that flux has a lower activation energy along the boundary. They span 0.11 eV, or 14% of the largest."}, "log10_rates": {"about": "The common logarithm of (kT/h) exp(−E/kT), per second, with that activation energy as E. The prefactor is assumed, and entropies and correlation are left out, so it may be off by a few powers of ten.", "at_100_C": {"easiest direction": {"r²SCAN": -7.6, "PBEsol": -9.8, "RPBE": -4.8, "spread": 5.0}, "perfect crystal": {"r²SCAN": -11.4, "PBEsol": -13.0, "RPBE": -8.2, "spread": 4.8}}, "at_400_C": {"easiest direction": {"r²SCAN": 1.8, "PBEsol": 0.6, "RPBE": 3.3, "spread": 2.7}, "perfect crystal": {"r²SCAN": -0.3, "PBEsol": -1.2, "RPBE": 1.5, "spread": 2.7}}}}, "structures": {"of": "Ag in place of Cu, with one Cu vacancy, at the boundary, relaxed in r²SCAN", "cell_A": [[10.1135, 0.0, 0.0], [5.0567, 10.727, 0.0], [0.0, 0.0, 22.9923]], "boundary_at_z_A": 11.5, "symbols": "Cu Cu Cu Cu Cu Cu Cu Cu Cu Cu Cu Cu Cu Cu Cu Cu Cu Cu Cu Cu Cu Cu Cu Cu Cu Cu Cu Cu Cu Cu Cu Cu Cu Cu Cu Cu Cu Cu Cu Cu Cu Cu Cu Cu Cu Cu Cu Cu Cu Cu Cu Cu Cu Cu Cu Cu Cu Cu Cu Cu Cu Cu Cu Cu Cu Cu Cu Cu Cu Cu Cu Cu Cu Cu Cu Cu Cu Cu Cu Cu Cu Cu Cu Cu Cu Cu Cu Cu Cu Cu Cu Cu Cu Cu Cu Cu Cu Cu Cu Cu Cu Cu Cu Cu Cu Cu Cu Cu Cu Cu Cu Cu Cu Cu Cu Cu Cu Cu Cu Cu Cu Cu Cu Cu Cu Cu Cu Cu Cu Cu Cu Cu Cu Cu Cu Cu Cu Cu Cu Cu Cu Cu Cu Cu Cu Cu Cu Cu Cu Cu Cu Cu Cu Cu Cu Cu Cu Cu Cu Cu Cu Cu Cu Cu Cu Cu Cu Cu Cu Cu Cu Cu Cu Cu Cu Cu Cu Cu Cu Cu Cu Cu Cu Cu Cu Cu Cu Cu Cu Cu Cu Cu Cu Cu Cu Cu Cu Cu Cu Cu Cu Cu Cu Cu Cu Cu Cu Cu Cu Cu Cu Cu Cu Cu Ag", "lowest_form_A": [[0.63, 7.99, 0.04], [0.63, 4.64, 0.6], [0.63, 0.58, 1.02], [1.9, 6.6, 1.58], [0.63, 1.24, 21.41], [1.9, 5.94, 21.98], [1.9, 10.0, 22.39], [1.9, 2.62, 22.96], [3.16, 7.99, 0.04], [3.16, 4.64, 0.6], [3.16, 0.58, 1.02], [4.42, 6.6, 1.58], [3.16, 1.24, 21.41], [4.42, 5.94, 21.98], [4.42, 10.0, 22.39], [4.42, 2.62, 22.96], [5.69, 7.99, 0.04], [5.69, 4.64, 0.6], [5.69, 0.58, 1.02], [6.95, 6.6, 1.58], [5.69, 1.24, 21.41], [6.95, 5.94, 21.98], [6.95, 10.0, 22.39], [6.95, 2.62, 22.96], [8.22, 7.99, 0.04], [8.22, 4.64, 0.6], [8.22, 0.58, 1.02], [9.48, 6.6, 1.58], [8.22, 1.24, 21.41], [9.48, 5.94, 21.98], [9.48, 10.0, 22.39], [9.48, 2.62, 22.96], [1.9, 9.21, 2.02], [0.63, 2.74, 2.15], [0.63, 5.03, 3.02], [1.9, 0.83, 3.16], [0.63, 7.46, 3.58], [1.9, 3.25, 4.22], [0.63, 9.76, 4.31], [1.9, 5.72, 5.04], [0.63, 1.4, 5.25], [1.9, 8.03, 5.75], [0.63, 3.94, 6.25], [1.89, 10.36, 6.45], [0.62, 6.31, 7.16], [1.9, 2.08, 7.28], [0.62, 8.64, 7.9], [1.9, 4.46, 8.34], [0.63, 0.3, 8.45], [0.64, 2.57, 9.36], [1.88, 9.54, 9.94], [0.63, 4.69, 10.54], [0.64, 0.67, 10.88], [0.63, 8.17, 11.52], [1.91, 2.66, 11.57], [1.91, 6.1, 12.12], [1.86, 10.25, 12.48], [0.64, 4.12, 13.07], [0.64, 1.51, 13.54], [1.9, 8.02, 13.66], [1.91, 5.7, 14.52], [0.64, 9.92, 14.65], [1.9, 3.27, 15.07], [0.63, 7.47, 15.71], [1.9, 0.97, 15.82], [0.64, 5.0, 16.53], [1.9, 9.32, 16.74], [0.64, 2.69, 17.24], [1.9, 6.78, 17.74], [0.63, 0.38, 17.95], [1.9, 4.4, 18.68], [0.63, 8.63, 18.77], [1.9, 2.11, 19.42], [0.63, 6.2, 19.83], [1.9, 10.4, 19.97], [1.9, 8.11, 20.85], [0.63, 3.85, 20.98], [4.42, 9.21, 2.02], [3.16, 2.74, 2.14], [3.16, 5.03, 3.02], [4.42, 0.83, 3.16], [3.16, 7.46, 3.58], [4.42, 3.26, 4.22], [3.16, 9.76, 4.31], [4.43, 5.72, 5.04], [3.16, 1.4, 5.26], [4.43, 8.03, 5.74], [3.17, 3.93, 6.25], [4.43, 10.35, 6.44], [3.18, 6.3, 7.16], [4.44, 2.09, 7.3], [3.18, 8.63, 7.88], [4.43, 4.49, 8.37], [3.17, 0.29, 8.45], [3.18, 2.57, 9.37], [4.51, 6.84, 9.51], [4.42, 9.45, 9.88], [3.18, 4.67, 10.55], [3.16, 0.66, 10.85], [3.17, 8.19, 11.53], [4.46, 2.58, 11.58], [4.42, 6.11, 12.08], [4.43, 10.18, 12.54], [3.18, 4.11, 13.07], [3.17, 1.51, 13.54], [4.44, 7.99, 13.66], [4.43, 5.69, 14.5], [3.16, 9.91, 14.66], [4.43, 3.27, 15.08], [3.17, 7.47, 15.72], [4.42, 0.97, 15.83], [3.17, 5.0, 16.54], [4.43, 9.32, 16.74], [3.16, 2.69, 17.25], [4.42, 6.77, 17.75], [3.16, 0.37, 17.96], [4.43, 4.4, 18.68], [3.16, 8.63, 18.77], [4.42, 2.11, 19.42], [3.16, 6.2, 19.83], [4.42, 10.4, 19.97], [4.42, 8.11, 20.85], [3.16, 3.85, 20.98], [6.95, 9.21, 2.01], [5.69, 2.74, 2.14], [5.69, 5.03, 3.02], [6.95, 0.83, 3.16], [5.69, 7.46, 3.58], [6.95, 3.26, 4.22], [5.69, 9.75, 4.3], [6.96, 5.72, 5.04], [5.69, 1.41, 5.25], [6.96, 8.02, 5.74], [5.69, 3.94, 6.25], [6.96, 10.34, 6.44], [5.7, 6.29, 7.19], [6.94, 2.09, 7.3], [5.7, 8.59, 7.9], [6.95, 4.49, 8.37], [5.68, 0.32, 8.51], [5.69, 2.53, 9.43], [6.96, 6.84, 9.5], [6.96, 9.45, 9.89], [5.7, 4.69, 10.53], [5.7, 8.14, 11.48], [6.94, 2.6, 11.58], [6.96, 6.11, 12.08], [6.97, 10.16, 12.53], [5.69, 4.11, 13.05], [5.7, 1.54, 13.59], [6.96, 7.99, 13.65], [6.96, 5.69, 14.5], [5.7, 9.9, 14.67], [6.96, 3.28, 15.08], [5.7, 7.46, 15.73], [6.96, 0.98, 15.83], [5.69, 5.0, 16.54], [6.96, 9.32, 16.75], [5.69, 2.69, 17.25], [6.96, 6.77, 17.75], [5.69, 0.37, 17.96], [6.96, 4.4, 18.68], [5.69, 8.63, 18.77], [6.95, 2.11, 19.42], [5.69, 6.2, 19.83], [6.95, 10.4, 19.97], [6.95, 8.11, 20.85], [5.69, 3.85, 20.98], [9.48, 9.21, 2.02], [8.22, 2.74, 2.15], [8.22, 5.03, 3.02], [9.48, 0.83, 3.16], [8.22, 7.46, 3.58], [9.48, 3.26, 4.23], [8.22, 9.75, 4.3], [9.48, 5.72, 5.04], [8.21, 1.41, 5.26], [9.48, 8.03, 5.74], [8.22, 3.94, 6.26], [9.48, 10.35, 6.45], [8.21, 6.3, 7.2], [9.48, 2.09, 7.28], [8.22, 8.6, 7.91], [9.49, 4.51, 8.36], [8.21, 0.32, 8.46], [8.21, 2.59, 9.37], [9.41, 6.85, 9.51], [9.5, 9.47, 9.91], [8.22, 4.73, 10.52], [8.24, 0.68, 10.86], [8.23, 8.14, 11.48], [9.48, 2.67, 11.56], [9.49, 6.11, 12.08], [9.53, 10.24, 12.48], [8.22, 4.12, 13.06], [8.22, 1.52, 13.54], [9.48, 8.02, 13.64], [9.49, 5.7, 14.5], [8.23, 9.91, 14.66], [9.49, 3.27, 15.07], [8.22, 7.47, 15.72], [9.49, 0.98, 15.81], [8.22, 5.0, 16.53], [9.48, 9.32, 16.74], [8.22, 2.69, 17.25], [9.48, 6.78, 17.74], [8.22, 0.38, 17.95], [9.48, 4.4, 18.68], [8.22, 8.63, 18.77], [9.48, 2.11, 19.42], [8.22, 6.2, 19.84], [9.48, 10.4, 19.97], [9.48, 8.11, 20.85], [8.22, 3.85, 20.98], [1.91, 6.86, 9.51]], "top_of_the_easiest_route_A": [[0.63, 7.99, 0.04], [0.63, 4.64, 0.6], [0.63, 0.58, 1.02], [1.9, 6.6, 1.58], [0.63, 1.24, 21.41], [1.9, 5.94, 21.98], [1.9, 10.0, 22.39], [1.9, 2.62, 22.96], [3.16, 7.99, 0.04], [3.16, 4.64, 0.6], [3.16, 0.58, 1.02], [4.42, 6.6, 1.58], [3.16, 1.24, 21.41], [4.42, 5.94, 21.98], [4.42, 10.0, 22.39], [4.42, 2.62, 22.96], [5.69, 7.99, 0.04], [5.69, 4.64, 0.6], [5.69, 0.58, 1.02], [6.95, 6.6, 1.58], [5.69, 1.24, 21.41], [6.95, 5.94, 21.98], [6.95, 10.0, 22.39], [6.95, 2.62, 22.96], [8.22, 7.99, 0.04], [8.22, 4.64, 0.6], [8.22, 0.58, 1.02], [9.48, 6.6, 1.58], [8.22, 1.24, 21.41], [9.48, 5.94, 21.98], [9.48, 10.0, 22.39], [9.48, 2.62, 22.96], [1.9, 9.22, 2.01], [0.63, 2.74, 2.14], [0.62, 5.03, 3.02], [1.9, 0.84, 3.16], [0.63, 7.48, 3.57], [1.88, 3.26, 4.2], [0.64, 9.77, 4.3], [1.88, 5.74, 5.01], [0.63, 1.42, 5.25], [1.91, 8.06, 5.73], [0.62, 3.96, 6.24], [1.9, 10.39, 6.44], [0.65, 6.33, 7.17], [1.89, 2.1, 7.27], [0.68, 8.65, 7.9], [1.89, 4.47, 8.33], [0.64, 0.32, 8.46], [0.62, 2.59, 9.36], [1.92, 9.51, 9.91], [0.64, 4.72, 10.51], [0.62, 0.69, 10.89], [0.65, 8.13, 11.5], [1.88, 2.67, 11.58], [1.89, 6.08, 12.12], [1.89, 10.17, 12.54], [0.63, 4.11, 13.09], [0.63, 1.5, 13.53], [1.9, 7.97, 13.68], [1.9, 5.68, 14.54], [0.63, 9.88, 14.67], [1.88, 3.24, 15.09], [0.63, 7.45, 15.73], [1.9, 0.95, 15.82], [0.63, 4.98, 16.55], [1.9, 9.31, 16.75], [0.63, 2.67, 17.25], [1.9, 6.76, 17.75], [0.63, 0.36, 17.96], [1.89, 4.39, 18.69], [0.63, 8.62, 18.77], [1.89, 2.1, 19.42], [0.63, 6.19, 19.84], [1.89, 10.39, 19.97], [1.89, 8.11, 20.85], [0.63, 3.84, 20.98], [4.43, 9.22, 2.01], [3.16, 2.75, 2.14], [3.16, 5.04, 3.02], [4.43, 0.84, 3.16], [3.17, 7.47, 3.57], [4.43, 3.27, 4.21], [3.17, 9.77, 4.3], [4.44, 5.74, 5.03], [3.16, 1.42, 5.24], [4.46, 8.05, 5.73], [3.14, 3.94, 6.2], [4.44, 10.37, 6.43], [3.17, 6.32, 7.09], [4.42, 2.11, 7.29], [3.21, 8.67, 7.83], [4.35, 4.48, 8.27], [3.17, 0.32, 8.46], [3.15, 2.56, 9.37], [5.29, 5.82, 9.98], [4.42, 9.46, 9.89], [3.2, 4.61, 10.58], [3.16, 0.67, 10.89], [3.18, 8.19, 11.58], [4.41, 2.65, 11.61], [4.37, 6.06, 12.17], [4.43, 10.15, 12.54], [3.15, 4.09, 13.11], [3.15, 1.48, 13.55], [4.46, 7.97, 13.67], [4.42, 5.67, 14.56], [3.17, 9.88, 14.67], [4.42, 3.24, 15.1], [3.17, 7.45, 15.73], [4.42, 0.95, 15.82], [3.16, 4.98, 16.56], [4.43, 9.31, 16.75], [3.16, 2.67, 17.26], [4.43, 6.76, 17.75], [3.16, 0.36, 17.96], [4.43, 4.39, 18.69], [3.16, 8.62, 18.77], [4.42, 2.1, 19.42], [3.16, 6.19, 19.84], [4.42, 10.4, 19.97], [4.42, 8.11, 20.85], [3.16, 3.84, 20.98], [6.96, 9.21, 2.01], [5.69, 2.75, 2.14], [5.69, 5.04, 3.02], [6.96, 0.85, 3.16], [5.7, 7.47, 3.57], [6.95, 3.28, 4.23], [5.7, 9.76, 4.29], [6.96, 5.74, 5.04], [5.69, 1.43, 5.25], [6.97, 8.04, 5.74], [5.69, 3.97, 6.25], [6.97, 10.37, 6.43], [5.68, 6.33, 7.22], [6.94, 2.14, 7.31], [5.74, 8.64, 7.89], [6.92, 4.58, 8.38], [5.69, 0.37, 8.49], [5.66, 2.75, 9.44], [7.2, 7.02, 9.4], [6.96, 9.49, 9.91], [5.69, 0.72, 10.89], [5.68, 8.06, 11.43], [6.95, 2.71, 11.57], [6.86, 6.02, 12.01], [6.95, 10.12, 12.52], [5.67, 4.1, 13.1], [5.69, 1.5, 13.54], [6.96, 7.94, 13.62], [6.95, 5.68, 14.49], [5.7, 9.87, 14.67], [6.95, 3.25, 15.08], [5.7, 7.45, 15.73], [6.95, 0.96, 15.81], [5.7, 4.98, 16.55], [6.96, 9.3, 16.76], [5.69, 2.67, 17.25], [6.96, 6.76, 17.75], [5.69, 0.36, 17.95], [6.95, 4.39, 18.69], [5.69, 8.62, 18.77], [6.95, 2.1, 19.42], [5.69, 6.19, 19.84], [6.95, 10.39, 19.97], [6.95, 8.11, 20.85], [5.69, 3.85, 20.98], [9.48, 9.22, 2.01], [8.22, 2.75, 2.14], [8.22, 5.04, 3.02], [9.48, 0.84, 3.16], [8.22, 7.47, 3.57], [9.47, 3.27, 4.22], [8.23, 9.76, 4.3], [9.48, 5.74, 5.04], [8.21, 1.43, 5.26], [9.5, 8.05, 5.73], [8.21, 3.97, 6.27], [9.5, 10.38, 6.44], [8.24, 6.34, 7.18], [9.48, 2.11, 7.28], [8.28, 8.66, 7.87], [9.48, 4.53, 8.35], [8.23, 0.34, 8.46], [8.19, 2.62, 9.37], [9.63, 6.87, 9.49], [9.5, 9.47, 9.9], [8.2, 4.78, 10.47], [8.22, 0.71, 10.9], [8.23, 8.09, 11.47], [9.47, 2.72, 11.55], [9.46, 6.08, 12.09], [9.48, 10.14, 12.52], [8.21, 4.13, 13.06], [8.22, 1.51, 13.54], [9.49, 7.97, 13.65], [9.49, 5.68, 14.52], [8.22, 9.86, 14.66], [9.48, 3.25, 15.08], [8.22, 7.45, 15.72], [9.48, 0.96, 15.81], [8.21, 4.99, 16.53], [9.48, 9.3, 16.75], [8.22, 2.68, 17.25], [9.48, 6.76, 17.75], [8.22, 0.36, 17.95], [9.48, 4.39, 18.69], [8.22, 8.62, 18.78], [9.48, 2.1, 19.42], [8.22, 6.19, 19.84], [9.48, 10.39, 19.97], [9.48, 8.11, 20.85], [8.22, 3.84, 20.98], [2.22, 6.85, 9.51]]}, "notes_on_the_results": {"doubts": ["For Ag as an interstitial, or on a site beside an interstitial Cu atom, at the boundary: the host can rebuild around it into a structure that is 0.19 eV lower in r²SCAN, at the relaxations' settings. That was set aside, so its forms here are only metastable, and a route through rebuilt ones might have a lower top.", "For Ag as an interstitial, or on a site beside an interstitial Cu atom, at the boundary: its highest hop along [1-10] moves 6 atoms at once, by 10.3 Å in all, in a cell only 10.1 Å wide, so its barrier may depend on that width."]}, "run_times": ["search for forms and paths on the learned potential PET-MAD, 20 runs (107 to 217 atoms): 2 to 5,897 s each on 8 vCPUs (AMD EPYC, Intel Xeon).", "search for forms and paths on the learned potential PET-MAD, 2 runs (215 to 217 atoms): 2,371 to 8,661 s each on 16 vCPUs (AMD EPYC, Intel Xeon).", "force constants on the learned potential PET-MAD, from which DFT's optimiser starts, 28 runs (215 to 217 atoms): 64 to 470 s each on 8 vCPUs (AMD EPYC, Intel Xeon).", "r²SCAN relaxations of forms, paths and saddles in the DFT code, 33 runs (215 to 217 atoms): 13 to 91 s each on one H100.", "r²SCAN single point, with a search for lower electronic states, in the DFT code, 29 runs (215 to 217 atoms): 57 to 76 s each on one H100.", "PBEsol stresses of the perfect crystal, for its lattice, in the DFT code (1 atoms): 4 s on 16 vCPUs (AMD EPYC).", "PBEsol single point, with a search for lower electronic states, in the DFT code, 11 runs (215 to 217 atoms): 33 to 43 s each on one H100.", "RPBE stresses of the perfect crystal, for its lattice, in the DFT code (1 atoms): 5 s on 16 vCPUs (AMD EPYC).", "RPBE single point, with a search for lower electronic states, in the DFT code, 11 runs (215 to 217 atoms): 35 to 42 s each on one H100.", "r²SCAN single point, with a search for lower electronic states, in the DFT code, 6 runs (107 to 216 atoms): 30 to 57 s each on one H200.", "PBEsol single point, with a search for lower electronic states, in the DFT code (216 atoms): 32 s on one H200.", "RPBE single point, with a search for lower electronic states, in the DFT code (216 atoms): 31 s on one H200.", "r²SCAN relaxations of forms, paths and saddles in the DFT code, 5 runs (107 to 108 atoms): 112 to 217 s each on 8 vCPUs (AMD EPYC).", "PBEsol single point, with a search for lower electronic states, in the DFT code, 4 runs (107 to 108 atoms): 311 to 349 s each on 8 vCPUs (AMD EPYC).", "RPBE single point, with a search for lower electronic states, in the DFT code, 4 runs (107 to 108 atoms): 305 to 349 s each on 8 vCPUs (AMD EPYC).", "r²SCAN single point, with a search for lower electronic states, in the DFT code (108 atoms): 371 s on 16 vCPUs (AMD EPYC)."]}